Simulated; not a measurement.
{"title": "Diffusion of Y through Ti₂AlN, by Al vacancies", "series": ["Guests in Ti₂AlN, on the Al site", "Y in conducting nitrides, on a metal's site"], "method": "Plane-wave PAW DFT in our DFT code, in a neutral periodic cell of the ideal crystal, of fixed size, at 0 K, with no zero-point energy or spin–orbit coupling. The learned potential PET-OMat-S 1.0 proposed starting structures, and gives none of the values. r²SCAN relaxed them with quicker settings: a 2×2×2 k-mesh, a smearing of 0.2 eV, coarser grids, larger cores for a host's late metals, and plane waves that fade out around 390 eV. r²SCAN's energies are single points at those structures, on a 6×6×5 mesh (interpolated from a coarser one) with that cutoff at 510 eV and a search for lower electronic and magnetic states, and are extrapolated from a smearing of 0.1 eV to none. PBEsol, RPBE and optB86b-vdW gave single points on the coarse mesh, with spin only where r²SCAN has moments and with those structures stretched to each one's own lattice, and take r²SCAN's correction for the mesh.", "search": "The potential found 8 forms and tried 34 paths between them. r²SCAN then made 9 relaxations, screened the saddles that could matter by single points, and made 4 climbing-image elastic bands, from bent starts. No saddle's vibrations were calculated. The search allows one vacancy, within 5.9 Å of the guest, and at most one host atom on a wrong site, so it leaves out clusters of vacancies. This is diffusion through the perfect lattice, while in a real film grain boundaries are often much faster.", "definitions": "The migration barrier is the highest saddle of the lowest path found on which the guest can travel without end, over the defect's lowest form. The pair has to travel as a whole, so the vacancy must also get round the guest, or leave it and come back. A binding energy is positive where the two attract. The activation energies are the highest saddle over the lone guest on its site, with and without the cost of making the vacancy, and hold at low temperature while few guests are paired. But where a vacancy costs less than the binding energy, most guests on these sites are paired in equilibrium, so the one with equilibrium vacancies counts from the pair, and equals the migration barrier. Clusters aren't allowed for. A guest that prefers another sort of site has to pay that difference too. A removed host atom joins its own pure element (hexagonal close-packed Ti; face-centred cubic Al; N₂ gas), so energies for different sites aren't for one equilibrium. A relaxation volume is by how much the defect would swell the crystal at a fixed shape (which the bulk modulus also assumes), and directions are on the conventional cell's three axes.", "known_errors": "Against measurements, the main method's activation energies with equilibrium vacancies, taken at a pure element's chemical potential or midway between the two and not at these records' narrower limits, were 51% off on average (2.25 eV, and at worst 101% too high, for Mo in MoSi₂) for 10 cases in TiC, ZrC, NbC, NiAl, MoSi₂, TiSi₂, CoSi₂ and TiN, and 9 were too high. That misses our mark for the values. The other functionals erred alike. The cell's size and the search's limits explain a part. The rest, which wasn't tested, is probably that real samples are off stoichiometry, and diffuse by clusters of defects or along boundaries. So diffusion in a real film may be many decades faster. The barrier wasn't checked apart from the other terms. In tests, a final mesh 1.6 times as dense moved 9 barriers by 0.01 eV on average (0.4% of their size, and 0.03 eV at most), and 21 vacancies' formation energies by 0.03 eV on average (1.4% of their size, and 0.13 eV at most). Cells of twice the size moved 14 barriers by 0.09 eV on average (3.0% of their size, and 0.39 eV at most), and 12 vacancies' formation energies by 0.07 eV on average (2.3% of their size, and 0.29 eV at most). VASP in our DFT code's place moved 7 barriers by 0.01 eV on average (0.3% of their size, and 0.02 eV at most), and 4 vacancies' formation energies by 0.01 eV on average (0.3% of their size, and 0.02 eV at most). The search can miss a lower path or form. Of 53 routes that a test searched again, twice as hard and with other potentials, 4 ended with a saddle or a resting form over 0.1 eV lower, and 2 with one that much higher, by up to 23% of the barrier. Binding energies are less sure in proportion. The denser mesh moved 7 of them by 0.03 eV on average (9% of their size, and 0.06 eV at most), and the larger cells moved 10 by 0.04 eV (10%, and 0.14 eV at most).", "doubts": ["Some of these results are doubtful; see the notes after them."], "host": {"name": "Ti₂AlN", "structure": "layered MAX phase", "space_group": "P6_3/mmc (194)", "r²SCAN lattice constants, Å": [2.977, 2.977, 13.621], "r²SCAN bulk modulus, GPa": 167, "supercell": "128 sites, at least 11.91 Å from their images", "formation energy, eV per atom": {"r²SCAN": -1.3, "PBEsol": -1.29, "RPBE": -1.07, "optB86b-vdW": -1.28}, "r²SCAN mean Bader charges, e": {"Ti": 1.36, "Al": -0.84, "N": -1.88}}, "values": {"migration barrier, eV": {"r²SCAN": 0.91, "PBEsol": 0.83, "RPBE": 0.73, "optB86b-vdW": 0.78}, "vacancy's formation energy, eV": {"against pure Al": {"r²SCAN": 3.28, "PBEsol": 3.17, "RPBE": 2.95, "optB86b-vdW": 3.13}}, "activation energy with equilibrium vacancies, eV": {"against pure Al": {"r²SCAN": 3.69, "PBEsol": 3.58, "RPBE": 3.31, "optB86b-vdW": 3.51}}, "binding energy of the lowest pair, eV": {"r²SCAN": 0.49, "PBEsol": 0.42, "RPBE": 0.37, "optB86b-vdW": 0.4}, "activation energy at a fixed concentration of vacancies, eV": {"r²SCAN": 0.41, "PBEsol": 0.41, "RPBE": 0.36, "optB86b-vdW": 0.38}, "r²SCAN binding energy of a pair 5.16 Å apart, partly with the quicker settings, eV": 0.03, "the path's highest hop that moves the guest": {"in which": "the guest moves 1.39 Å", "its top over the lowest pair, eV": {"r²SCAN": 0.09, "PBEsol": 0.09, "RPBE": 0.08, "optB86b-vdW": 0.09}}, "directions": "That barrier is for travel within the (0 0 1) plane or any equivalent. No way in all three dimensions was established. A vacancy that goes further than 5.9 Å from the guest wasn't tried, and might open more directions at that barrier.", "agreement": "r²SCAN, PBEsol, RPBE and optB86b-vdW put the migration barrier from 0.73 to 0.91 eV, a spread of 20% of r²SCAN's value."}, "rates": {"about": "Each is log₁₀ of a rate in s⁻¹, as ν exp(−E/kT) with that functional's energy. ν is 3.6 THz, the frequency in a sine-shaped well of the limiting hop's r²SCAN height, length and mass. That leaves out the entropy and the number of equivalent hops, which can add two or more decades, and an error of 0.1 eV is 0.75 decades at 400 °C.", "one pair's passages over the highest saddle": {"100 °C": {"r²SCAN": 0.3, "PBEsol": 1.3, "RPBE": 2.6, "optB86b-vdW": 2.0}, "400 °C": {"r²SCAN": 5.8, "PBEsol": 6.3, "RPBE": 7.1, "optB86b-vdW": 6.7}, "800 °C": {"r²SCAN": 8.3, "PBEsol": 8.6, "RPBE": 9.1, "optB86b-vdW": 8.9}}}, "the lowest form, in r²SCAN": {"form": "The guest lies off the sites, 0.81 Å from the nearest. Empty sites: Al (0.8 Å from the guest), Al (2.2 Å from the guest).", "guest's nearest atoms' distances, Å": {"Ti": [2.61, 2.61, 3.08, 3.08, 3.28, 3.28], "Al": [2.9, 2.99, 3.28]}, "guest's Bader charge, e": 0.73, "guest's Bader volume, Å³": 19.3, "guest's moment, μB": 0.0, "relaxation volume, Å³": 8.9, "atoms around the guest (x y z from it, Å)": "Ti -0.94 -0.25 -2.42; Ti -0.94 -0.25 2.42; Al -2.80 0.72 0.00; Al 2.16 -2.07 0.00; Ti 2.04 -0.28 -2.29; Ti 2.04 -0.28 2.29; Al -0.90 3.15 0.00; Ti 0.55 2.30 2.27; Ti 0.55 2.30 -2.27; Al 3.42 0.58 0.00"}, "the highest saddle, in r²SCAN": {"on a hop in which": "an atom of Al moves 3.59 Å", "that atom's nearest atoms' distances, Å": {"Al": [2.44], "Ti": [2.76, 2.76, 2.94, 2.94, 2.94, 2.94], "Y": [2.8]}, "guest's nearest atoms' distances, Å": {"Al": [2.8, 3.06, 3.06, 3.2, 3.2], "Ti": [2.81, 2.81, 2.97, 2.97, 2.97, 2.98]}, "guest's moment, μB": 0.0, "relaxation volume, Å³": 11.6, "atoms around the guest (x y z from it, Å)": "Al -2.43 -1.40 0.00; Ti -1.25 -0.72 -2.41; Ti -1.25 -0.72 2.41; Ti 1.74 -0.74 -2.30; Ti 0.23 1.87 -2.30; Ti 1.74 -0.74 2.30; Ti 0.23 1.87 2.30; Al -1.28 2.78 0.00; Al 1.77 -2.50 0.00; Al 3.19 0.10 0.00; Al 1.69 2.71 0.00"}, "path": {"about": "Energies here are r²SCAN's with the quicker settings, over form A, which is the lowest with the final ones. These hops can be repeated without end, and each round advances the guest by 2.58 Å along [2 1 0] on average.", "forms": {"A": {"energy, eV": 0.0, "form": "The guest lies off the sites, 0.81 Å from the nearest. Empty sites: Al (0.8 Å from the guest), Al (2.2 Å from the guest)."}, "B": {"energy, eV": 0.47, "form": "The guest is on a site of Al, 0.06 Å from its centre. Empty site: Al (5.1 Å from the guest)."}}, "hops": [{"from": "A", "to": "B", "in which": "an atom of Al moves 2.87 Å", "top, eV": 0.71}, {"from": "B", "to": "A", "in which": "an atom of Al moves 2.87 Å", "top, eV": 0.71}, {"from": "A", "to": "A", "in which": "an atom of Al moves 3.59 Å", "top, eV": 0.92}, {"from": "A", "to": "A", "in which": "the guest moves 1.39 Å", "top, eV": 0.1}]}, "notes_on_the_results": {"doubts": ["A host atom's hop limits the path, and atoms can take wrong sites well under its top. Cycles with two host atoms on wrong sites weren't tried, so the barrier is an upper bound."]}, "run_times": ["r²SCAN relaxation of the perfect supercell, in our DFT code (128 atoms): 70 s on 16 vCPUs (AMD EPYC).", "r²SCAN single points at the full cutoff, on the fine mesh with a search for lower electronic states, and on the coarse mesh, in our DFT code, 2 runs (127 to 128 atoms): 373 to 1,413 s each on 32 vCPUs (AMD EPYC).", "single points in PBEsol, RPBE, optB86b-vdW, in our DFT code, 2 runs (127 to 128 atoms): 147 to 1,229 s each on 8 vCPUs (AMD EPYC).", "relaxations of a reference crystal or molecule in each functional, in our DFT code, 10 runs (1 to 8 atoms): 6 to 39 s each on 8 vCPUs (AMD EPYC, Intel Xeon).", "a search for forms and paths with the learned potential PET-OMat-S 1.0, which only proposes structures (127 atoms): 259 s on 8 vCPUs (Intel Xeon).", "a stretch of the search for the lowest path, which is many r²SCAN relaxations and elastic bands, in our DFT code (127 atoms): 108 s on one H100.", "r²SCAN single points at the full cutoff, on the fine mesh with a search for lower electronic states, and on the coarse mesh, in our DFT code, 6 runs (127 to 128 atoms): 40 to 46 s each on one H100.", "single points in PBEsol, RPBE, optB86b-vdW, in our DFT code, 2 runs (127 to 128 atoms): 11 to 36 s each on one H100.", "a search for single sites' forms with the learned potential PET-OMat-S 1.0, which only proposes structures, 2 runs (127 to 128 atoms): 77 to 326 s each on 4 vCPUs (AMD EPYC).", "r²SCAN relaxations of one site, in our DFT code, 2 runs (127 to 128 atoms): 142 to 147 s each on 8 vCPUs (AMD EPYC, AMD EPYC 9755)."]}